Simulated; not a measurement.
{"formula": "In6GaSn", "space_group": "P-1", "property": "Bader charges", "method": {"name": "r²SCAN, with Bader's analysis of the density", "program": "our DFT code", "known_error": "In our tests on over 100 crystals, our DFT code's and VASP's mean charges of an element differed by 0.01 e in the median, and by about 0.3 e at most, in perchlorates, where our DFT code's match a calculation with all the electrons."}, "notes": ["Sites are numbered by element in the order of the structure's list, and are given only where an element's atoms differ by 0.05 e or more.", "A Bader charge is not an oxidation state: in a salt it's usually smaller, and in an alloy it also counts how the atoms share the space.", "Our own script averages the atoms' charges, and gives any maximum of the density on a bond between two like atoms of a non-metal or metalloid to those atoms.", "Electrons between the atoms, as in an electride, count as an atom's unless the density has a maximum there.", "The values leave out spin–orbit coupling.", "The remaining notes are on the crystal's structure and ground state.", "r²SCAN puts grey tin, the reference for Sn, about 0.1 eV per atom too far below white tin, the metal (against the real difference in Mehl et al., arXiv:2010.07168). So a metal's formation energy can be about 0.1 eV too high for each Sn atom, as our fit to measured intermetallics also finds, with a wide scatter. That changes its energy above the hull only where elemental Sn is a competing phase."], "structure": {"cell": {"a": 4.433, "b": 5.45, "c": 8.804, "alpha": 98.77, "beta": 93.87, "gamma": 98.04}, "sites": [["In", "2i", 0.2391, 0.506, 0.8808], ["In", "2i", 0.2547, 0.4972, 0.3729], ["In", "2i", 0.5015, 1.0076, 0.7669], ["Ga", "1a", 0, 0, 0], ["Sn", "1b", 0, 0, 0.5]], "relaxed_in": "r²SCAN", "starting_structure": "a calculated one from the Alexandria database"}, "values": {"mean_charges_e": {"In": 0.05, "Ga": -0.15, "Sn": -0.16}, "charges_of_unlike_sites_e": {"In1": 0.02, "In2": 0.05, "In3": 0.08}, "mean_basin_volumes_Å3": {"In": 25.8, "Ga": 22.8, "Sn": 29.5}}, "ground_state": {"method": "r²SCAN", "program": "our DFT code", "energy_above_hull_meV_per_atom": 57, "magnetic_order": "none"}, "run_times": {"this_property": ["Our DFT code, r²SCAN single point with Bader charges (8 atoms, 462 k-points): 18 s on 16 vCPUs (AMD EPYC)."]}}